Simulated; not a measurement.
{"formula": "Y", "space_group": "P6_3/mmc", "property": "relaxed structure and ground state", "method": {"name": "RPBE", "program": "dft", "in_general": "The crystal is relaxed with density functional theory in a plane-wave PAW code, using RPBE, a GGA functional, with spin. DFT starts from a learned potential's guess (PET-MAD or PET-OMat) where that lies near the starting structure, and from the starting structure too where the guess goes far. A few collinear magnetic orders are tried wherever a moment survives, and the relaxation keeps the starting symmetry unless such an order lowers it. All this is at 0 K, for perfectly ordered crystals, without zero-point energy, spin–orbit coupling, a Hubbard U or long-range dispersion forces."}, "structure": {"cell": {"a": 3.701, "c": 5.751}, "sites": [["Y", "2c", "1/3", "2/3", 0.25]], "relaxed_in": "RPBE", "starting_structure": "a measured one from the Crystallography Open Database", "before_relaxation": {"space_group": "P6_3/mmc", "cell": {"a": 3.651, "c": 5.747}, "sites": [["Y", "2c", "1/3", "2/3", 0.25]]}}, "values": {"volume_Å3_per_atom": 34.12, "density_g_per_cm3": 4.33, "formation_energy_eV_per_atom": 0.0, "band_gap_eV": 0.0, "magnetic_order": "none"}, "measured": ["Measured at an unlisted temperature: a = 3.647 Å and c = 5.731 Å (Spedding et al., Acta Crystallographica, 1956; COD 9010984). The relaxed volume is 3.3% larger.", "The calculation began from the structure of COD 1539818 (Journal of Nuclear Materials 2, 209, 1960)."], "notes_on_the_results": {"notes": ["Relaxed Y: space group P6_3/mmc, 2 atoms in the primitive cell, 34.12 Å³ per atom, 4.33 g/cm³", "Neighbours: Y has 12 Y (6 at 3.58 and 6 at 3.70 Å) [anticuboctahedron].", "Formation energy: 0.000 eV per atom, from hcp Y (space group P6_3/mmc).", "Magnetism: no moments.", "This is the lowest state found from five collinear starts. On the structure relaxed from parallel spins, rougher runs with fewer k-points give the states these energies in meV per Y: no moments, 0; parallel (0.2 μB on Y), +1.0.", "Band gap (RPBE): none, so it is a metal. The density of states at the Fermi level, averaged over about 0.1 eV, is 2.01 per eV per atom."]}, "run_times": {"this_calculation": ["RPBE single point, 6 runs: from 2 s (2 atoms, 144 k-points, spin-polarised) to 34 s (4 atoms, 576 k-points, spin-polarised, light settings) on 4 vCPUs, summing to 82 s.", "RPBE relaxation, 4 runs (2 atoms): from 10 s (3,888 k-points, 3 steps) to 25 s (1,764 k-points, spin-polarised, 2 steps) on 4 vCPUs, summing to 67 s.", "RPBE single point with band energies (2 atoms, 847 k-points, bands at 252 k-points): 2 s on 4 vCPUs (AMD EPYC).", "Together these used 10 vCPU-minutes."]}}